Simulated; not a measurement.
{"formula": "AgCu2GeF8", "space_group": "P-1", "property": "relaxed structure and formation energy", "method": {"name": "r²SCAN", "program": "dft", "known_error": "On oxides and halides in our tests, it missed measured formation enthalpies by 0.07 eV per atom and volumes by 1% on average. Its competing phases and elements may have used any of our builds. Put on one zero, their energies agreed within 0.13 meV per atom in nine of ten, but about one magnetic run in fifty ended in another state."}, "notes": ["A learned potential took the relaxation's first steps, and DFT finished it. No distortion of lower symmetry was looked for, except any that an order of spins or orbitals brings, so the crystal may be unstable against one.", "The hull is built from a list of measured and predicted phases of these elements, in the same method. Most of those were relaxed by a learned potential and then loosely by DFT, which in a few left the potential's cell as it was.", "In our tests the cohesive energies of 22 transition metals missed by 0.4 eV per atom on average, and a compound carries its elements' errors in proportion.", "The states at the Fermi level are averaged over about 0.1 eV.", "A label such as F1 counts that element's sites, in the structure's order.", "The formation energy is relative to fcc Ag, fcc Cu, diamond Ge and F₂ molecules.", "Our list of phases has no other structure of this formula, so none was compared.", "Without a U, r²SCAN can turn an insulating oxide or halide with moments into a metal.", "r²SCAN can give a metal moments that are too large, or that the real one lacks, and can choose the wrong order."], "caution": "Some of these results are doubtful; see the notes after them.", "values": {"formation_energy_eV_per_atom": -1.938, "energy_above_hull_meV_per_atom": 80, "cohesive_energy_eV_per_atom": 3.74, "band_gap_eV": 0.0, "states_at_fermi_level_per_eV_per_atom": 0.38, "unenhanced_sommerfeld_coefficient_mJ_per_K2_per_mol_of_atoms": 0.89, "density_g_per_cm3": 4.93, "volume_Å3_per_atom": 12.89, "magnetic_order": "ferromagnetic", "kind_of_order_is_decided_in_this_method": false, "net_moment_μB_per_formula_unit": 1.0, "dimensions_of_bonding": 3, "is_polar": false, "nearest_neighbours_Å": {"Ge–F": 1.8, "Cu–F": 1.95, "Ag–F": 2.34}, "neighbours": {"Ag": "6 F (2 at 2.34, 2 at 2.51 and 2 at 2.70 Å) [2 more F at 3.11 Å]", "Cu": "5 F at 1.95 to 2.28 Å", "Ge": "6 F (2 at 1.80 and 4 at 1.81 Å) [GeF₆ octahedron]", "F1 and F2": "1 Ge at 1.80 to 1.81 Å, 1 Cu at 2.06 to 2.28 Å and 1 Ag at 2.51 to 2.70 Å", "F3": "1 Ge at 1.81 Å and 1 Cu at 1.99 Å (Ge–F–Cu 127°)", "F4": "2 Cu at 1.95 and 2.03 Å (102° apart) and 1 Ag at 2.34 Å"}, "shortest_distances_of_other_pairs_Å": {"Cu–Cu": 3.09, "Ag–Cu": 3.15, "Cu–Ge": 3.4, "Ag–Ge": 3.55}, "lowest_mixture_of_other_formulas": [{"formula": "CuGeF6", "space_group": "P-1", "share_of_atoms": 0.667, "formation_energy_eV_per_atom": -2.34, "structure_is_by_analogy": true}, {"formula": "CuF2", "space_group": "P2_1/c", "share_of_atoms": 0.25, "formation_energy_eV_per_atom": -1.833, "structure_is_from": "the Materials Project"}, {"formula": "Ag", "share_of_atoms": 0.083}], "energy_above_that_mixture_meV_per_atom": 80}, "structure": {"cell": {"a": 4.558, "b": 4.957, "c": 7.105, "alpha": 77.58, "beta": 82.79, "gamma": 82.65}, "sites": [["Ag", "1a", 0, 0, 0], ["Cu", "2i", 0.404, 0.4954, 0.2171], ["Ge", "1b", 0, 0, 0.5], ["F", "2i", 0.1948, 0.8149, 0.7016], ["F", "2i", 0.2641, 0.8426, 0.3324], ["F", "2i", 0.2242, 0.2853, 0.4657], ["F", "2i", 0.3571, 0.2991, 1.0018]], "relaxed_in": "r²SCAN", "before_relaxation": {"source": "a calculated one from the Alexandria database", "space_group": "P-1", "cell": {"a": 4.907, "b": 4.935, "c": 7.078, "alpha": 81.67, "beta": 82.96, "gamma": 87.09}, "sites": [["Ag", "1a", 0, 0, 0], ["Cu", "2i", 0.4548, 0.4652, 0.2277], ["Ge", "1b", 0, 0, 0.5], ["F", "2i", 0.173, 0.7941, 0.6898], ["F", "2i", 0.199, 0.8204, 0.3164], ["F", "2i", 0.2695, 0.2596, 0.4672], ["F", "2i", 0.3363, 0.3137, 0.9842]]}}, "notes_on_the_results": {"notes": ["Through its 6 F, Ag shares edges with 2 Ge, and corners with 8 Cu. Through its 5 F, Cu shares an edge with 1 Cu, and corners with 4 Ag and 3 Ge. Through its 6 F, Ge shares edges with 2 Ag, and corners with 6 Cu.", "The magnetic order is undecided, since the lowest states are too close to rank with confidence.", "Any gap is under 0.05 eV. Its Fermi level lies about 0.2 eV above a gap of about 0.9 eV, with 1 electron between them for every 12 atoms, and about 0.2 eV below a gap of about 0.6 eV, with 1 hole between them for every 12 atoms."]}, "run_times": {"relaxation_and_ground_state": ["The learned potential PET-MAD, first guess at the structure, which DFT may not use (12 atoms): 21 s on 4 vCPUs (AMD EPYC).", "r²SCAN single point (12 atoms, 72 k-points, spin-polarised): 20 s on 4 vCPUs (AMD EPYC).", "r²SCAN single point, 30 runs: from 8 s (12 atoms, 192 k-points, light settings) to 3.7 min (48 atoms, 180 k-points, spin-polarised) on 16 vCPUs (AMD EPYC), summing to 13 min.", "r²SCAN relaxation, 5 runs (spin-polarised): from 23 s (12 atoms, 280 k-points, 2 steps) to 3.5 min (48 atoms, 72 k-points, 6 steps) on 16 vCPUs (AMD EPYC), summing to 7.6 min.", "r²SCAN single point with band energies, 2 runs (12 atoms, 720 k-points, spin-polarised): 35 s (bands at 22 k-points) and 65 s (bands at 779 k-points) on 16 vCPUs (AMD EPYC).", "Together these used 6.0 vCPU-hours."]}}